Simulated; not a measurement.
{"formula": "InAl7N8", "space_group": "Cm", "property": "a dopant's or impurity's charge states, levels and formation energy", "of": {"defect": "interstitial O"}, "series": ["Guests between the atoms in InAl7N8 (Cm)", "O between the atoms in different crystals"], "results": {"r²SCAN": {"method": {"name": "r²SCAN supercell at one k-point, searched from several starting structures in PBEsol, with more supplied afterwards, corrected for its size, and set against HSE06's band edges, with the energies of the states that are stable or nearly so from a larger supercell of 128 atoms", "program": "VASP 6.6.1 for the supercells and the alignment of the band edges, and our DFT code for the host's permittivities, gap in HSE06 and competing phases, with our own scripts for the search, the relaxations and the size correction", "known_error": "As it's run here, against 10 measured levels of interstitials (all in Si or Ge), this method was 0.08 eV off on average, or 7% of the gap (18% at worst), where guessing mid-gap is 27% off. Any that it didn't find in the gap (2) count as at its edge. That passed our mark. The tests of the method as it's run here weren't blind: the calculation, and our rules for which values count, were refined after results on those cases had been seen, though nothing was fitted to them. Formation energies were checked only for 8 interstitial 3d metals in Si, and were 0.43 eV (16%) from measured ones on average, and mostly too low.", "formation_energies": "They are VASP's, all raised by 0.10 eV, which is our DFT code's difference from it on single points at a charge of 0, each with its own elements. That is because VASP's PAW files here are lighter. At a charge of +3 the shifted energy still lies about 0.12 eV above our DFT code's."}, "values": {"host_band_gap_in_HSE06_eV": 4.53, "stable_charges": [2, 1, 0, -2], "further_charges_may_be_stable": true, "transition_levels": [{"charges": "+2/+1", "above_valence_band_eV": 1.5, "below_conduction_band_eV": 3.03}, {"charges": "+1/0", "above_valence_band_eV": 2.08, "below_conduction_band_eV": 2.45}, {"charges": "0/-2", "above_valence_band_eV": 3.08, "below_conduction_band_eV": 1.45}], "formation_energy_with_fermi_level_at_valence_band_top_eV": {"+2": 0.37, "+1": 1.86, "0": 3.95, "-1": 7.86, "-2": 10.1}, "formation_energy_with_fermi_level_in_mid_gap_eV": 3.95, "growth_for_these_energies": {"chemical_potentials_from_elements_at_0_K_eV": {"O": -3.47}, "in_equilibrium_with": ["the phases into which the crystal would decompose, in its place", "elemental In", "solid InN from the Materials Project", "solid AlN from the Materials Project", "solid Al₂O₃ from the Materials Project"]}, "unpaired_electrons": {"+2": 2, "+1": 1, "0": 0, "-2": 0}, "capture_of_a_carrier": {"charge_before": 1, "captures": "electron", "zero_phonon_line_eV": 2.45, "relaxation_energy_eV": 0.99, "mean_phonon_energy_meV": null, "huang_rhys_factor": null, "classical_barrier_to_nonradiative_capture_eV": null, "emission_peak_if_radiative_eV": 1.46, "emission_width_at_300_K_eV": null}}, "bader_charges": {"method": "Bader's partition of r²SCAN's density in our DFT code, on VASP's structures and spins, in units of e. They are usually much smaller than formal charges.", "by_the_cell's_charge": {"+3": {"guest": -1.67, "nearest_neighbours": [{"element": "In", "count": 1, "mean_charge": 1.62, "in_the_perfect_crystal": 1.54}, {"element": "Al", "count": 3, "mean_charge": 2.52, "in_the_perfect_crystal": 2.5}]}, "+2": {"guest": -1.67, "nearest_neighbours": [{"element": "In", "count": 1, "mean_charge": 1.62, "in_the_perfect_crystal": 1.54}, {"element": "Al", "count": 3, "mean_charge": 2.52, "in_the_perfect_crystal": 2.5}]}, "+1": {"guest": -1.67, "nearest_neighbours": [{"element": "In", "count": 1, "mean_charge": 1.62, "in_the_perfect_crystal": 1.54}, {"element": "Al", "count": 3, "mean_charge": 2.52, "in_the_perfect_crystal": 2.5}]}, "0": {"guest": -1.15, "nearest_neighbours": [{"element": "Al", "count": 1, "mean_charge": 2.53, "in_the_perfect_crystal": 2.5}, {"element": "N", "count": 1, "mean_charge": -1.48, "in_the_perfect_crystal": -2.48}]}, "−2": {"guest": -1.75, "nearest_neighbours": [{"element": "Al", "count": 3, "mean_charge": 2.51, "in_the_perfect_crystal": 2.49}]}}}, "second_code": {"method": "Our DFT code repeated the stable states in r²SCAN as single points on VASP's structures and spins, with its own PAW files and its own energies of the elements. It then searched each for a lower electronic state, with the spin free and the atoms held. The structures, the band edges, any change in a larger supercell and any hydrogen-like estimate are taken from the first calculation, so those aren't checked.", "levels_above_valence_band": {"(+2/+1)": {"VASP_eV": 1.5, "dft_eV": 1.55, "difference_as_percent_of_the_gap": 1.1}, "(+1/0)": {"VASP_eV": 2.08, "dft_eV": 2.09, "difference_as_percent_of_the_gap": 0.2}, "(0/−2)": {"VASP_eV": 3.08, "dft_eV": 3.07, "difference_as_percent_of_the_gap": -0.2}}, "formation_energy_from_the_elements_in_mid_gap": {"VASP_eV": 0.38, "dft_eV": 0.47, "difference_as_percent": 26.4}, "search_by_charge": {"+3": "It found no state more than 0.05 eV lower.", "+2": "It found no state more than 0.05 eV lower.", "+1": "It found no state more than 0.05 eV lower.", "0": "It found no state more than 0.05 eV lower.", "−2": "It found no state more than 0.05 eV lower."}}, "g0w0": {"method": "Our DFT code ran G₀W₀ from r²SCAN, without spin–orbit coupling, on the host's own cell, with a k-mesh of 3×3×3, and on the defect's closed shells, with the supercell's 64 sites and one k-point. A closed shell's quasiparticle gives the level with the atoms held, and our own code corrects that for the cell's size, taking its charge as a point. VASP's energy of the relaxation that follows is added where an electron leaves, and subtracted where one arrives. A level that takes several electrons at once is the mean of its steps. These levels weren't converged in the cell's size or checked against measurements, and a d or f level can depend strongly on the functional from which G₀W₀ starts.", "host's_gap_eV": 5.17, "levels": {"(+1/0)": {"r²SCAN's_level_as_percent_of_HSE06's_gap": 46, "no_value_in_G₀W₀": "Some of the charge went to a band."}}}}, "HSE06": {"method": {"name": "HSE06 supercell at one k-point, with the atoms relaxed from where r²SCAN left them after a search in PBEsol, and from the structures that were supplied afterwards, and corrected for its size, with r²SCAN's changes of energy in a larger supercell of 128 atoms", "program": "Our DFT code, after the semilocal runs in VASP 6.6.1, with our own scripts for the search, the relaxations and the size correction", "known_error": "As it's run here, against 9 measured levels of interstitials (all in Si or Ge), this method was 0.13 eV off on average, or 12% of the gap (28% at worst), where guessing mid-gap is 26% off. Any that it didn't find in the gap (2) count as at its edge. That missed our pass mark, since it lacked over a fifth of the levels. It gave no value for 1 more. The tests of the method as it's run here weren't blind: the calculation, and our rules for which values count, were refined after results on those cases had been seen, though nothing was fitted to them."}, "values": {"host_band_gap_eV": 4.54, "stable_charges": [2, 1, 0, -2], "further_charges_may_be_stable": true, "transition_levels": [{"charges": "+2/+1", "above_valence_band_eV": 1.47, "below_conduction_band_eV": 3.07}, {"charges": "+1/0", "above_valence_band_eV": 1.96, "below_conduction_band_eV": 2.58}, {"charges": "0/-2", "above_valence_band_eV": 3.06, "below_conduction_band_eV": 1.48}], "capture_of_a_carrier": {"charge_before": 1, "captures": "electron", "zero_phonon_line_eV": 2.58, "relaxation_energy_eV": 1.05, "mean_phonon_energy_meV": null, "huang_rhys_factor": null, "classical_barrier_to_nonradiative_capture_eV": null, "emission_peak_if_radiative_eV": 1.54, "emission_width_at_300_K_eV": null}}}, "DD-RSH-CAM": {"method": {"name": "DD-RSH-CAM supercell at one k-point, with the atoms relaxed from where r²SCAN left them after a search in PBEsol, and from the structures that were supplied afterwards, and corrected for its size, with r²SCAN's changes of energy in a larger supercell of 128 atoms", "program": "Our DFT code, after the semilocal runs in VASP 6.6.1, with our own scripts for the search, the relaxations and the size correction", "known_error": "As it's run here, against 9 measured levels of interstitials (all in Si or Ge), this method was 0.23 eV off on average, or 20% of the gap (54% at worst), and mostly too high, where guessing mid-gap is 26% off. Any that it didn't find in the gap (2) count as at its edge. That missed our pass mark, since it lacked over a fifth of the levels. It gave no value for 1 more. The tests of the method as it's run here weren't blind: the calculation, and our rules for which values count, were refined after results on those cases had been seen, though nothing was fitted to them."}, "values": {"host_band_gap_eV": 5.22, "stable_charges": [2, 1, 0, -2], "further_charges_may_be_stable": true, "transition_levels": [{"charges": "+2/+1", "above_valence_band_eV": 2.08, "below_conduction_band_eV": 3.14}, {"charges": "+1/0", "above_valence_band_eV": 2.55, "below_conduction_band_eV": 2.66}, {"charges": "0/-2", "above_valence_band_eV": 3.61, "below_conduction_band_eV": 1.6}], "capture_of_a_carrier": {"charge_before": 1, "captures": "electron", "zero_phonon_line_eV": 2.66, "relaxation_energy_eV": 1.12, "mean_phonon_energy_meV": null, "huang_rhys_factor": null, "classical_barrier_to_nonradiative_capture_eV": null, "emission_peak_if_radiative_eV": 1.54, "emission_width_at_300_K_eV": null}}}}, "agreement": "The functionals r²SCAN, HSE06 and DD-RSH-CAM agree that this defect can turn positive (a donor level) or negative (an acceptor level), and that it is stable at a charge of +2, +1, 0 and −2. A level counts here however deep it is, and needn't dope the crystal. Further charges may be stable in each. Of the levels that can be compared, (+2/+1) differs most: r²SCAN, HSE06 and DD-RSH-CAM put it 33%, 32% and 40% of the way up their gaps, and differ by 8% of the gap. These results aren't independent: they share the structures that were supplied, the hybrids otherwise start from r²SCAN's structures and spins, or from each other's, and try no other charge, and r²SCAN takes HSE06's band edges.", "formation_energy_from_the_elements_in_mid_gap": {"about": "The guest comes from its element at 0 K, and any atom that it replaces returns to its own, so no compound limits their chemical potentials. The Fermi level is in the middle of HSE06's gap, and each method has its own lowest charge there. The elements have r²SCAN's structures and magnetic orders in each method, but for weak moments and moves worth under 0.05 eV, and any change that r²SCAN found in a larger supercell is added in each. Unless it's noted otherwise, the r²SCAN and rev-vdW-DF2 values are VASP's, shifted by our DFT code's difference from it on single points in r²SCAN. The HSE06 value comes from the same code and supercells as its levels, with no dispersion forces. The rev-vdW-DF2 value comes from single points in VASP on r²SCAN's structures and spins, at each charge within 0.5 eV of the lowest in r²SCAN. HSE06's and rev-vdW-DF2's formation energies haven't been checked against measurements.", "r²SCAN": {"program": "VASP, shifted towards our DFT code", "charge": 0, "energy_eV": 0.47}, "HSE06": {"program": "our DFT code", "charge": 0, "energy_eV": 0.55, "by_charge_with_fermi_level_at_valence_band_top_eV": {"+2": -2.88, "+1": -1.41, "0": 0.55, "−2": 6.67}}, "rev-vdW-DF2": {"program": "VASP, shifted towards our DFT code", "charge": 0, "energy_eV": 0.5}, "agreement": {"on_the_sign": "they agree", "spread_eV": 0.08, "spread_as_percent_of_the_mean_size": 16}}, "explaining_quantities": {"about": "These are for the first supercell, and the charges that came out stable, except those whose energy is only an estimate. Each functional relaxes from the last one's structure, and stops once it's predicted to gain under 8 meV more (16 in r²SCAN, after its first step), so distances may be a few hundredths of an Å off its own minimum, or still the last one's. One k-point can split bonds that should be equal, by as much as 6% for a soft centre in a narrow gap, and so a splitting of that size doesn't show a real distortion. A guest's move off its site may be false too. Orbitals are Kohn–Sham ones at the supercell's one k-point, which misses the band edges, and count from that functional's own valence-band top with no correction for the cell's charge, so they aren't transition levels. The nearest atoms needn't all be bonded.", "host_band_edges_on_r²SCAN's_structure_with_the_mean_potentials_aligned": {"r²SCAN": {"valence_band_top_eV": 0.0, "conduction_band_bottom_eV": 3.81}, "HSE06": {"valence_band_top_eV": -0.63, "conduction_band_bottom_eV": 3.9}}, "host_static_permittivity_in_r²SCAN_principal_values": [8.3, 8.3, 9.5], "r²SCAN": {"moments_and_shares": "within VASP's atomic spheres", "by_charge": {"+3": {"is_settled": false, "nearest_atoms_Å": {"Al": [1.86, 1.87, 1.89], "In": [2.16]}, "largest_move_of_a_host_atom_Å": 2.36, "the_cell's_moment_μB": 1, "moment_on_the_guest_μB": 0.0, "highest_filled_orbital": {"eV": 0.08, "percent_on_the_guest": 0}, "lowest_empty_orbital": {"eV": 1.06, "percent_on_the_guest": 0}}, "+2": {"nearest_atoms_Å": {"Al": [1.85, 1.89, 1.89], "In": [2.17]}, "largest_move_of_a_host_atom_Å": 2.25, "the_cell's_moment_μB": 2, "moment_on_the_guest_μB": 0.0, "highest_filled_orbital": {"eV": 0.08, "percent_on_the_guest": 0}, "lowest_empty_orbital": {"eV": 1.84, "percent_on_the_guest": 0}}, "+1": {"nearest_atoms_Å": {"Al": [1.83, 1.89, 1.92], "In": [2.17]}, "largest_move_of_a_host_atom_Å": 2.12, "the_cell's_moment_μB": 1, "moment_on_the_guest_μB": 0.0, "highest_filled_orbital": {"eV": 0.89, "percent_on_the_guest": 0}, "lowest_empty_orbital": {"eV": 2.24, "percent_on_the_guest": 1}}, "0": {"nearest_atoms_Å": {"N": [1.5, 2.39], "Al": [1.79, 1.86]}, "largest_move_of_a_host_atom_Å": 0.56, "the_cell's_moment_μB": 0, "highest_filled_orbital": {"eV": -0.02, "percent_on_the_guest": 12}, "lowest_empty_orbital": {"eV": 4.65, "percent_on_the_guest": 1}}, "-2": {"nearest_atoms_Å": {"Al": [1.79, 1.8, 1.8], "N": [2.39]}, "largest_move_of_a_host_atom_Å": 0.2, "the_cell's_moment_μB": 0, "highest_filled_orbital": {"eV": 0.77, "percent_on_the_guest": 46}, "lowest_empty_orbital": {"eV": 4.81, "percent_on_the_guest": 0}}}}, "HSE06": {"moments_and_shares": "Hirshfeld's and Voronoi's, in our DFT code", "by_charge": {"+3": {"is_settled": false, "nearest_atoms_Å": {"Al": [1.86, 1.87, 1.9], "In": [2.16]}, "largest_move_of_a_host_atom_Å": 2.39, "the_cell's_moment_μB": 1, "moment_on_the_guest_μB": 0.0, "highest_filled_orbital": {"eV": 0.15, "percent_on_the_guest": 0}, "lowest_empty_orbital": {"eV": 2.46, "percent_on_the_guest": 0}}, "+2": {"nearest_atoms_Å": {"Al": [1.85, 1.89, 1.9], "In": [2.16]}, "largest_move_of_a_host_atom_Å": 2.27, "the_cell's_moment_μB": 2, "moment_on_the_guest_μB": 0.0, "highest_filled_orbital": {"eV": 0.14, "percent_on_the_guest": 0}, "lowest_empty_orbital": {"eV": 3.07, "percent_on_the_guest": 0}}, "+1": {"nearest_atoms_Å": {"Al": [1.83, 1.89, 1.93], "In": [2.16]}, "largest_move_of_a_host_atom_Å": 2.13, "the_cell's_moment_μB": 1, "moment_on_the_guest_μB": 0.01, "highest_filled_orbital": {"eV": 0.85, "percent_on_the_guest": 0}, "lowest_empty_orbital": {"eV": 3.21, "percent_on_the_guest": 2}}, "0": {"nearest_atoms_Å": {"N": [1.48, 2.4], "Al": [1.8, 1.86]}, "largest_move_of_a_host_atom_Å": 0.55, "the_cell's_moment_μB": 0, "highest_filled_orbital": {"eV": -0.06, "percent_on_the_guest": 8}, "lowest_empty_orbital": {"eV": 5.43, "percent_on_the_guest": 1}}, "-2": {"nearest_atoms_Å": {"Al": [1.79, 1.8, 1.8], "N": [2.39]}, "largest_move_of_a_host_atom_Å": 0.2, "the_cell's_moment_μB": 0, "highest_filled_orbital": {"eV": 0.61, "percent_on_the_guest": 37}, "lowest_empty_orbital": {"eV": 5.56, "percent_on_the_guest": 0}}}}, "DD-RSH-CAM": {"moments_and_shares": "Hirshfeld's and Voronoi's, in our DFT code", "by_charge": {"+3": {"is_settled": false, "nearest_atoms_Å": {"Al": [1.85, 1.86, 1.9], "In": [2.16]}, "largest_move_of_a_host_atom_Å": 2.39, "the_cell's_moment_μB": 1, "moment_on_the_guest_μB": 0.0, "highest_filled_orbital": {"eV": 0.03, "percent_on_the_guest": 0}, "lowest_empty_orbital": {"eV": 3.6, "percent_on_the_guest": 0}}, "+2": {"nearest_atoms_Å": {"Al": [1.84, 1.88, 1.89], "In": [2.15]}, "largest_move_of_a_host_atom_Å": 2.28, "the_cell's_moment_μB": 2, "moment_on_the_guest_μB": 0.0, "highest_filled_orbital": {"eV": 0.05, "percent_on_the_guest": 0}, "lowest_empty_orbital": {"eV": 4.25, "percent_on_the_guest": 1}}, "+1": {"nearest_atoms_Å": {"Al": [1.82, 1.88, 1.92], "In": [2.15]}, "largest_move_of_a_host_atom_Å": 2.13, "the_cell's_moment_μB": 1, "moment_on_the_guest_μB": 0.01, "highest_filled_orbital": {"eV": 0.83, "percent_on_the_guest": 0}, "lowest_empty_orbital": {"eV": 4.38, "percent_on_the_guest": 2}}, "0": {"nearest_atoms_Å": {"N": [1.44, 2.41], "Al": [1.78, 1.83]}, "largest_move_of_a_host_atom_Å": 0.53, "the_cell's_moment_μB": 0, "highest_filled_orbital": {"eV": -0.07, "percent_on_the_guest": 9}, "lowest_empty_orbital": {"eV": 6.22, "percent_on_the_guest": 1}}, "-2": {"nearest_atoms_Å": {"Al": [1.76, 1.77, 1.77], "N": [2.4]}, "largest_move_of_a_host_atom_Å": 0.2, "the_cell's_moment_μB": 0, "highest_filled_orbital": {"eV": 0.46, "percent_on_the_guest": 33}, "lowest_empty_orbital": {"eV": 6.34, "percent_on_the_guest": 0}}}}}, "structure": {"host": {"relaxed_in": "r²SCAN", "relaxed_by": "our DFT code", "cell": {"a": 10.17, "b": 6.315, "c": 7.464, "beta": 132.77}, "sites": [["In", "2a", 0, 0, 0], ["Al", "2a", 0.0872, 0, 0.6678], ["Al", "2a", 0.5008, 0, 0.0076], ["Al", "2a", 0.5767, 0, 0.6676], ["Al", "4b", 0.2497, 0.2528, 0.5039], ["Al", "4b", 0.3373, 0.2498, 0.1753], ["N", "2a", 0.2086, 0, 0.0022], ["N", "2a", 0.277, 0, 0.6695], ["N", "2a", 0.6919, 0, 0.0059], ["N", "2a", 0.7506, 0, 0.6437], ["N", "4b", 0.0273, 0.2674, 0.1858], ["N", "4b", 0.439, 0.2528, 0.5054]], "starting_structure": "an ordered model of a disordered alloy, made by putting other elements into a structure from the Materials Project or the Crystallography Open Database and relaxing it with the learned potential PET-OMat"}, "defect_in_r²SCAN": {"supercell_vectors_Å": [[-5.07, 6.315, 5.478], [5.07, 6.315, -5.478], [-5.1, 6.315, -5.481]], "the_16_nearest_atoms_from_the_guest_by_charge_Å": {"+3, not settled": [["Al", 0.07, 1.52, -1.07], ["Al", -1.86, -0.11, -0.08], ["Al", 0.82, -0.01, 1.7], ["In", 0.87, -1.63, -1.12], ["N", 2.08, 1.3, -0.82], ["N", -1.99, 1.53, -1.08], ["N", 0.14, 1.55, 2.4], ["N", -2.34, -0.04, 1.71], ["N", -2.33, -1.61, -1.08], ["N", 0.27, -1.6, 2.56], ["N", 0.12, 3.04, -0.05], ["N", 2.74, -0.02, 1.69], ["N", 0.17, -3.27, -0.09], ["N", 0.18, 1.55, -2.94], ["N", 0.12, -1.57, -3.04], ["Al", -1.64, -1.61, 2.56]], "+2": [["Al", -1.84, -0.09, -0.1], ["Al", 0.85, 0.0, 1.68], ["Al", 0.19, 1.54, -1.08], ["In", 0.91, -1.6, -1.14], ["N", 2.06, 1.11, -0.88], ["N", -1.97, 1.54, -1.09], ["N", 0.16, 1.56, 2.38], ["N", -2.33, -0.03, 1.7], ["N", 0.3, -1.58, 2.55], ["N", -2.31, -1.6, -1.09], ["N", 0.13, 3.06, -0.06], ["N", 2.77, -0.01, 1.67], ["N", 0.2, -3.25, -0.1], ["N", 0.2, 1.57, -2.96], ["Al", -1.62, -1.6, 2.55], ["N", 0.14, -1.56, -3.05]], "+1": [["Al", -1.82, -0.07, -0.12], ["Al", 0.92, 0.02, 1.65], ["Al", 0.3, 1.56, -1.09], ["In", 1.0, -1.54, -1.14], ["N", 2.05, 1.0, -0.85], ["N", -1.95, 1.56, -1.11], ["N", -2.29, -0.02, 1.69], ["N", 0.21, 1.57, 2.36], ["N", -2.27, -1.6, -1.12], ["N", 0.35, -1.57, 2.53], ["N", 0.17, 3.09, -0.08], ["N", 0.27, -3.21, -0.13], ["N", 2.83, 0.01, 1.66], ["Al", -1.57, -1.59, 2.54], ["N", 0.24, 1.59, -2.99], ["N", 0.2, -1.54, -3.05]], "0": [["N", 1.3, 0.0, 0.74], ["Al", -1.72, 0.0, 0.52], ["Al", 1.33, 0.0, -1.3], ["N", -1.93, 0.0, -1.4], ["Al", 1.51, 1.66, 1.59], ["Al", 1.51, -1.66, 1.59], ["N", 0.74, 1.6, -2.19], ["N", 0.74, -1.6, -2.19], ["N", -1.91, -1.5, 1.59], ["N", -1.91, 1.49, 1.6], ["Al", -1.2, 1.58, -2.18], ["Al", -1.2, -1.58, -2.18], ["N", 0.97, 3.13, 0.57], ["N", 0.97, -3.14, 0.57], ["In", -1.14, 3.11, 0.55], ["In", -1.14, -3.11, 0.55]], "-2": [["Al", -0.63, 0.0, 1.68], ["Al", -0.67, -1.46, -0.8], ["Al", -0.67, 1.46, -0.8], ["N", 1.27, 1.82, -0.87], ["N", 1.27, -1.83, -0.87], ["N", 1.38, 0.0, 1.97], ["N", -1.49, -1.67, 1.0], ["N", -1.49, 1.67, 1.0], ["N", -1.48, 0.0, -1.95], ["In", 1.74, 0.0, -1.76], ["Al", 1.78, -1.57, 0.91], ["Al", 1.78, 1.57, 0.91], ["Al", -0.8, 3.17, 1.83], ["N", 1.09, 3.16, 1.69], ["N", 1.09, -3.16, 1.68], ["Al", -0.8, -3.17, 1.83]]}}}, "notes": {"on all the methods": ["Charges from +3 to −2 were calculated, in a supercell of 64 atoms whose images lie 9.8 Å apart. There, at one mean-value k-point, away from Γ, VASP relaxed 145 defect structures with PBEsol, and then, with r²SCAN, the best at each charge that the defect held. A relaxation stops, often at its first step in the second functional, once it is predicted to gain under 4 meV more in the first or 8 meV in the second (16 after its first step), and that gain is counted. One that runs out of steps may have up to 50 meV left. The size correction (after Kumagai and Oba) uses a static permittivity of 8.3 to 9.5 by axis. Of the structures in PBEsol, 48 began from random places, at charges of +2, +1, 0 and −2. Where PBEsol left other forms near the best there, the lowest few were relaxed in r²SCAN too. Last, nine in PBEsol began from the best structure of a nearby charge, which led to a lower state at a charge of 0. That stage, with its finds carried to nearby charges, lowered the first supercell's own state by 0.44 eV at 0. After all that, three more structures were supplied, since other runs of ours suggested a lower state or a further stable charge. At +3, +2 and +1 there were three that we had reached by relaxations, at this charge or others, from a structure that our searches by DFT had found for another guest in this crystal. Each was relaxed in r²SCAN in the first supercell and, if it was sound there, in the larger one, which decides. That lowered r²SCAN's own state by 2.96 eV at +2 and 1.01 eV at +1. At +3 it gave the only state that the defect holds by itself in r²SCAN. This study's search in PBEsol hadn't reached +3. Each form that we had reached so was also tried in PBEsol at any nearby charge where it seemed promising, and only the best were supplied.", "But for what was supplied, only its likeliest places and some random ones were calculated, so a lower one may have been missed.", "A guest that takes a host atom's site, and leaves that atom between the others, can count as this defect too, but the search often misses such forms. The values aren't compared with those of the two as separate defects, which may cost less.", "At a charge of +3, +2 and +1 it has in effect taken one N's site in the first supercell, so the atom without a site is the host's.", "Only the nearest neighbours are listed, so longer bonds may be left out.", "Every value leaves out spin–orbit coupling, which in r²SCAN hardly changes the host's gap.", "The host was relaxed with its symmetry kept. On a coarser k-mesh that both codes took, VASP's gap with the supercell's PAW files differs from our DFT code's in HSE06 by −0.011 eV (−0.2%), and in DD-RSH-CAM by −0.041 eV (−0.8%). The conduction-band bottom is set by our DFT code's gap, so depths below it from VASP's cells would change by as much against VASP's own.", "DD-RSH-CAM's share of exact exchange comes from the electronic permittivity in r²SCAN, and wasn't made self-consistent. Fitted to the screening in the random-phase approximation on r²SCAN's bands, its inverse range is 1.43 Å⁻¹.", "The search can still miss a lower structure. In 91 settled defects of a random sample, twelve further random starting structures at each charge that they held lowered the least energy at some Fermi level by over 0.1 eV in 11, in r²SCAN's first supercell. The median of those falls was 0.4 eV (17% of the gap), and the largest 1.9 eV. Counting unstable charges too, 27 of 424 states fell by over 0.1 eV. This record's values include no such further random structures.", "At a charge of 0, the search's last stage replaced its earlier state, for a gain of under 0.5 eV. That earlier state could still be the lower in a larger supercell or a hybrid.", "To scale any error here, 0.1 eV is 2.2% of this crystal's gap in HSE06. The tests and other runs of ours that the methods' notes cite mostly used earlier builds of the programs."], "on r²SCAN": ["Aligned by the mean electrostatic potential, HSE06's valence-band top lies 0.63 eV below r²SCAN's, and its conduction-band bottom 0.09 eV above r²SCAN's, whose gap is 3.81 eV with the supercell's settings. Unless it is said below, a deep level stays put while those edges move, so its depth changes by that edge's shift.", "With r²SCAN, VASP also relaxed the states that are stable or nearly so in a larger supercell, of 128 atoms whose images lie 12.0 Å apart, and corrected them likewise. That changed their energies by +0.02 eV at +3, −0.10 eV at +2, +0.06 eV at +1, +0.04 eV at 0, +0.17 eV at −1 and +0.09 eV at −2. The results include those changes, while the structures and the relaxation that follows a capture are the first cell's. Any other charge takes the change of the nearest one that was repeated. Counting from the valence-band top, the first cell alone gave (+3/+2) at 0.24 eV; (+2/+1) at 1.33 eV; (+1/0) at 2.10 eV; (0/−2) at 3.05 eV. Not all of that is settled. A still larger cell might move (+3/+2) and (+2/+1) by up to as much again, either way.", "The level (0/−2) takes more than one electron at once (negative U), and there the charge −1 lies 0.84 eV higher.", "At a charge of −2, it has 3 Al at 1.80 Å. At a charge of 0, it has 1 N at 1.50 Å and 1 Al at 1.79 Å. At a charge of +1, with one unpaired electron and 65% of the atoms' spin on one N, it has 3 Al at 1.83 to 1.92 Å and 1 In at 2.17 Å, and one N atom has moved 2.1 Å away from it, and two N have formed a bond of 1.40 Å. At a charge of +2, with two unpaired electrons and 81% of the atoms' spin on two N, it has 3 Al at 1.85 to 1.89 Å and 1 In at 2.17 Å, and one N atom has moved 2.2 Å away from it, and two N have formed a bond of 1.29 Å. At a charge of +3, with one unpaired electron and 62% of the atoms' spin on one N, it has 3 Al at 1.86 to 1.89 Å and 1 In at 2.16 Å, and one N atom has moved 2.4 Å away from it, and two N have formed a bond of 1.21 Å.", "By these energies the crystal can't form from N₂ at 1000 K and 1 bar (−1.03 eV for N), so, of the growths that its competing phases allow, the one that needs the least of that gas is taken, whether or not it is the best. These energies put the crystal 45 meV per atom above its competing phases of other formulas, so it is taken as level with them, which narrows the chemical potentials' range or fixes them. From its element at 0 K, whatever else that would form, it costs 3.47 eV less.", "At a charge of +1 the defect can capture an electron from the conduction-band bottom, which frees 2.45 eV. The atoms then rearrange, by 15.1 amu^½ Å in mass-weighted distance, and give 0.99 eV to phonons, so the emission peaks at 1.46 eV. Of that relaxation, 0.21 eV is the correction for the cell's size, mostly for the ions' polarisation beyond it. The motion and its forces are only those within the cell. An atom moves by 1.5 Å or more, even to the nearest copy of the final structure. Any error in HSE06's gap passes into these energies. So this capture's relaxation may include a step from one well to another, which one pair of parabolas doesn't describe, and no phonon energy, Huang–Rhys factor, barrier or width is given. In our tests of an earlier version of this method in GaN, emission peaks were 0.15 to 0.9 eV too low, or 4 to 26% of its gap.", "The study stops at a charge of +3, though the defect may have more electrons to lose. So a level may be missing, and the formation energy too high where the Fermi level is low.", "At a charge of +3 the last hole lies on the host, is repelled by the defect, and is bound by less than the valence-band top moves from r²SCAN to HSE06, so that charge isn't counted. Whether a charge more positive than +2 is stable isn't known, since that turns on an energy that this method can't give.", "These numbers aren't settled, and are only for information. With the Fermi level at the valence-band top, the formation energy came out at 0.24 eV at a charge of +3. Counted from the valence-band top, the runs put the level (+3/+2) at 0.13 eV.", "HSE06 often makes so wide a gap too narrow, by a few tenths of an eV or, in the widest, by over 2 eV, so levels may lie further from one edge or both than is given, and one just inside the true gap may be missed. The edges' error also passes into the formation energies of charged states, and of those with a shallow or localised carrier.", "The chemical potentials rest on energies at 0 K in r²SCAN, by our DFT code, of the elements, the host and any competing phases, each relaxed within its symmetry and searched for lower magnetic states in small cells. Those phases were picked from lists of known and predicted crystals by earlier calculations and learned potentials' estimates, so one may have been missed. Unmeasured cells that seem to be only the host with a little of the guest weren't counted."], "on HSE06": ["Our DFT code then relaxed the perfect cell and nine of the defect's structures in HSE06, on the same lattice. The perfect cell's atoms moved by up to 0.01 Å, which gained 0.01 eV, and the defect's structures were given the same moves beforehand. The valence-band top and the gap of 4.54 eV are HSE06's by our DFT code for the crystal's own cell, whose atoms were relaxed likewise, but on a k-mesh and with its symmetry kept. That widened the gap by 0.01 eV.", "A charge of +3 isn't counted, since in r²SCAN the last carrier at +3 lies on the host, and is repelled by the defect.", "At each structure's end our DFT code searched for a lower electronic state, with the net spin free. The atoms were held in that search, so it can miss a state that is lower only once they have moved. For the states that count it found none more than 0.03 eV lower.", "Last, this hybrid relaxed the defect straight from each supplied structure. At +3, +2 and +1 that gave the state that counts, whose gain on relaxing is from there.", "With r²SCAN, VASP also relaxed the states that are stable or nearly so in a larger supercell, of 128 atoms whose images lie 12.0 Å apart, and corrected them likewise. That changed their energies by +0.02 eV at +3, −0.10 eV at +2, +0.06 eV at +1, +0.04 eV at 0, +0.17 eV at −1 and +0.09 eV at −2. HSE06 wasn't run in that cell, and its energies at those charges are given the same changes. A still larger cell might move a level by up to as much again, either way. Any other charge takes the change of the nearest one that was repeated.", "As the Fermi level rises through the gap, the defect's charge seems to go from +3 to +2, then +1, then 0, then −2. (+3/+2) isn't settled, and came out 0.16 eV above the valence-band top and 4.38 eV below the conduction-band bottom. (+2/+1) lies 1.47 eV above the valence-band top and 3.07 eV below the conduction-band bottom. (+1/0) lies 1.96 eV above the valence-band top and 2.58 eV below the conduction-band bottom. (0/−2) lies 3.06 eV above the valence-band top and 1.48 eV below the conduction-band bottom. It takes more than one electron at once (negative U), and there the charge −1 lies 1.01 eV higher.", "Counting from the valence-band top, the study from r²SCAN's energies, in HSE06's gap of 4.53 eV on r²SCAN's structure, has (+3/+2) at 0.13 eV; (+2/+1) at 1.50 eV; (+1/0) at 2.08 eV; (0/−2) at 3.08 eV. Not all of that study's levels are settled.", "At a charge of −2, it has 3 Al at 1.79 Å. At a charge of 0, it has 1 N at 1.48 Å and 1 Al at 1.80 Å. At a charge of +1, with one unpaired electron and 58% of the atoms' spin on one N, it has 3 Al at 1.83 to 1.93 Å and 1 In at 2.16 Å, and one N atom has moved 2.1 Å away from it, and two N have formed a bond of 1.39 Å. At a charge of +2, with two unpaired electrons and 75% of the atoms' spin on two N, it has 3 Al at 1.85 to 1.90 Å and 1 In at 2.16 Å, and one N atom has moved 2.3 Å away from it, and two N have formed a bond of 1.27 Å. At a charge of +3, with one unpaired electron and 77% of the atoms' spin on two N, it has 3 Al at 1.86 to 1.90 Å and 1 In at 2.16 Å, and one N atom has moved 2.4 Å away from it, and two N have formed a bond of 1.18 Å.", "The defect's own relaxation in HSE06 gained 0.06 eV at +3, 0.03 eV at +2, 0.01 eV at +1, 0.02 eV at 0, 0.01 eV at −1 and 0.01 eV at −2.", "At a charge of +1 the defect can capture an electron from the conduction-band bottom, which frees 2.58 eV. The atoms then rearrange, by 15.1 amu^½ Å in mass-weighted distance, and give 1.05 eV to phonons, so the emission peaks at 1.54 eV. Of that relaxation, 0.21 eV is the correction for the cell's size, mostly for the ions' polarisation beyond it. The motion and its forces are only those within the cell. An atom moves by 1.5 Å or more, even to the nearest copy of the final structure. Any error in HSE06's gap passes into these energies. So this capture's relaxation may include a step from one well to another, which one pair of parabolas doesn't describe, and no phonon energy, Huang–Rhys factor, barrier or width is given. This hybrid's light, as it's calculated here, wasn't checked against measurement.", "That near the valence-band top, and at so high a charge, (+3/+2) may not lie in the gap at all, given the error of the correction for the cell's size. The study stops at a charge of +3, though the defect may have more electrons to lose. So a level may be missing where the Fermi level is low.", "HSE06 often makes so wide a gap too narrow, by a few tenths of an eV or, in the widest, by over 2 eV, so levels may lie further from one edge or both than is given, and one just inside the true gap may be missed.", "The search can miss holes that are trapped on separate anions, and the hybrid was given a further start for them only where its notes say so, on one choice of atoms. So a state with several holes may lie lower than any here, by some tenths of an eV or more, which would move or add levels on the valence band's side."], "on DD-RSH-CAM": ["Our DFT code then relaxed the perfect cell and nine of the defect's structures in DD-RSH-CAM, on the same lattice. The perfect cell's atoms moved by up to 0.01 Å, which gained 0.01 eV, and the defect's structures were given the same moves beforehand. The valence-band top and the gap of 5.22 eV are DD-RSH-CAM's by our DFT code for the crystal's own cell, whose atoms were relaxed likewise, but on a k-mesh and with its symmetry kept. That widened the gap by 0.01 eV. DD-RSH-CAM's share of exact exchange falls from 100% at short range to 22% at long range, which is the inverse of the crystal's electronic permittivity, and is half way between at 0.3 Å.", "A charge of +3 isn't counted, since in r²SCAN the last carrier at +3 lies on the host, and is repelled by the defect.", "At each structure's end our DFT code searched for a lower electronic state, with the net spin free. The atoms were held in that search, so it can miss a state that is lower only once they have moved. For the states that count it found none more than 0.03 eV lower.", "Last, this hybrid relaxed the defect straight from each supplied structure. At +3, +2 and +1 that gave the state that counts, whose gain on relaxing is from there.", "With r²SCAN, VASP also relaxed the states that are stable or nearly so in a larger supercell, of 128 atoms whose images lie 12.0 Å apart, and corrected them likewise. That changed their energies by +0.02 eV at +3, −0.10 eV at +2, +0.06 eV at +1, +0.04 eV at 0, +0.17 eV at −1 and +0.09 eV at −2. DD-RSH-CAM wasn't run in that cell, and its energies at those charges are given the same changes. A still larger cell might move a level by up to as much again, either way. Any other charge takes the change of the nearest one that was repeated.", "As the Fermi level rises through the gap, the defect's charge seems to go from +3 to +2, then +1, then 0, then −2. (+3/+2) isn't settled, and came out 0.67 eV above the valence-band top and 4.55 eV below the conduction-band bottom. (+2/+1) lies 2.08 eV above the valence-band top and 3.14 eV below the conduction-band bottom. (+1/0) lies 2.55 eV above the valence-band top and 2.66 eV below the conduction-band bottom. (0/−2) lies 3.61 eV above the valence-band top and 1.60 eV below the conduction-band bottom. It takes more than one electron at once (negative U), and there the charge −1 lies 1.01 eV higher.", "Counting from the valence-band top, the study from r²SCAN's energies, in HSE06's gap of 4.5 eV, has (+3/+2) at 0.13 eV; (+2/+1) at 1.50 eV; (+1/0) at 2.08 eV; (0/−2) at 3.08 eV. That puts (+3/+2) 4.40 eV, (+2/+1) 3.03 eV, (+1/0) 2.45 eV and (0/−2) 1.45 eV below HSE06's conduction-band bottom. Not all of that study's levels are settled.", "At a charge of −2, it has 3 Al at 1.77 Å. At a charge of 0, it has 1 N at 1.44 Å. At a charge of +1, with one unpaired electron and 61% of the atoms' spin on one N, it has 3 Al at 1.82 to 1.92 Å and 1 In at 2.15 Å, and one N atom has moved 2.1 Å away from it, and two N have formed a bond of 1.39 Å. At a charge of +2, with two unpaired electrons and 77% of the atoms' spin on two N, it has 3 Al at 1.84 to 1.89 Å and 1 In at 2.15 Å, and one N atom has moved 2.3 Å away from it, and two N have formed a bond of 1.27 Å. At a charge of +3, with one unpaired electron and 79% of the atoms' spin on two N, it has 3 Al at 1.85 to 1.90 Å and 1 In at 2.16 Å, and one N atom has moved 2.4 Å away from it, and two N have formed a bond of 1.16 Å.", "The defect's own relaxation in DD-RSH-CAM gained 0.11 eV at +3, 0.05 eV at +2, 0.01 eV at +1, 0.04 eV at 0, 0.01 eV at −1 and 0.02 eV at −2.", "At a charge of +1 the defect can capture an electron from the conduction-band bottom, which frees 2.66 eV. The atoms then rearrange, by 15.1 amu^½ Å in mass-weighted distance, and give 1.12 eV to phonons, so the emission peaks at 1.54 eV. Of that relaxation, 0.21 eV is the correction for the cell's size, mostly for the ions' polarisation beyond it. The motion and its forces are only those within the cell. An atom moves by 1.5 Å or more, even to the nearest copy of the final structure. Any error in DD-RSH-CAM's gap passes into these energies. So this capture's relaxation may include a step from one well to another, which one pair of parabolas doesn't describe, and no phonon energy, Huang–Rhys factor, barrier or width is given. This hybrid's light, as it's calculated here, wasn't checked against measurement.", "The study stops at a charge of +3, though the defect may have more electrons to lose. So a level may be missing where the Fermi level is low.", "The search can miss holes that are trapped on separate anions, and the hybrid was given a further start for them only where its notes say so, on one choice of atoms. So a state with several holes may lie lower than any here, by some tenths of an eV or more, which would move or add levels on the valence band's side."]}, "run_times": ["HSE06 single point, with a search for lower states, in our DFT code (64 atoms): 14 s on one H200.", "HSE06 relaxation, with a search for lower states, in our DFT code (64 atoms): 10 s on one H200.", "HSE06 band edges of the host in our DFT code, 2 runs (16 atoms): 21 to 22 s each on 16 vCPUs (AMD EPYC).", "HSE06 relaxation of the host's own cell in our DFT code (16 atoms): 82 s on 8 vCPUs (Intel Xeon).", "HSE06 relaxation, with a search for lower states, in our DFT code, 6 runs (65 atoms): 164 to 901 s each on 8 vCPUs (AMD EPYC, Intel Xeon).", "DD-RSH-CAM single point, with a search for lower states, in our DFT code (64 atoms): 20 s on one H200.", "DD-RSH-CAM relaxation, with a search for lower states, in our DFT code (64 atoms): 18 s on one H200.", "DD-RSH-CAM band edges of the host in our DFT code, 2 runs (16 atoms): 29 to 63 s each on 16 vCPUs (AMD EPYC).", "DD-RSH-CAM relaxation of the host's own cell in our DFT code (16 atoms): 123 s on 8 vCPUs (Intel Xeon).", "DD-RSH-CAM relaxation, with a search for lower states, in our DFT code, 6 runs (65 atoms): 224 to 2,310 s each on 8 vCPUs (AMD EPYC, Intel Xeon).", "HSE06 relaxation, with a search for lower states, in our DFT code, 4 runs (65 atoms): 13 to 20 s each on one H100.", "HSE06 single point, with a search for lower states, in our DFT code (65 atoms): 9 s on one H100.", "DD-RSH-CAM relaxation, with a search for lower states, in our DFT code, 4 runs (65 atoms): 18 to 38 s each on one H100.", "DD-RSH-CAM single point, with a search for lower states, in our DFT code (65 atoms): 17 s on one H100.", "HSE06 single point of a reference in our DFT code (2 atoms): 10 s on 8 vCPUs (AMD EPYC).", "r²SCAN single point, with a search for lower states, in our DFT code, 6 runs (64 to 65 atoms): 31 to 93 s each on 8 vCPUs (AMD EPYC, AMD EPYC 9755, Intel Xeon).", "r²SCAN single point of a reference in our DFT code (2 atoms): 9 s on 8 vCPUs (AMD EPYC).", "G₀W₀ of the host in our DFT code (16 atoms): 18 s on 16 vCPUs (AMD EPYC).", "G₀W₀ of a doped supercell in our DFT code (65 atoms): 33 s on 16 vCPUs (AMD EPYC)."]}